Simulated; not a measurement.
{"formula": "C16H16BrNO4", "space_group": "Cc", "property": "spin–orbit splittings at the band edges", "method": {"name": "r²SCAN with spin–orbit coupling", "program": "dft", "known_error": "In our tests on 11 semiconductors with no atom heavier than tellurium, r²SCAN's split-off energies were typically 5% under the measured ones (in Carrier and Wei, arXiv:cond-mat/0403409), while its gaps are usually too narrow, and its spin splittings have had only one test against measurement (Sakano et al., arXiv:1205.3005)."}, "notes": ["The bands, and so the gap, were made self-consistent with spin–orbit coupling, with no atom moved.", "Coordinates of k are in the reciprocal axes of the conventional cell.", "The remaining notes are on the crystal's structure and ground state.", "In a crystal of molecules, the gap in r²SCAN+rVV10 was typically 35 to 45% narrower than by G₀W₀ in our tests."], "structure": {"cell": {"a": 9.081, "b": 25.644, "c": 7.041, "beta": 110.74}, "sites": [["C", "4a", 0, 0.0479, 0], ["C", "4a", 0.0185, 0.3927, 0.2459], ["C", "4a", 0.0244, 0.3491, 0.131], ["C", "4a", 0.1987, 0.4525, 0.8529], ["C", "4a", 0.2322, 0.2815, 0.6442], ["C", "4a", 0.2421, 0.0964, 0.5469], ["C", "4a", 0.2476, 0.1405, 0.4358], ["C", "4a", 0.3453, 0.3344, 0.9333], ["C", "4a", 0.3771, 0.2916, 0.0636], ["C", "4a", 0.3704, 0.385, 0.013], ["C", "4a", 0.3774, 0.0807, 0.7035], ["C", "4a", 0.3881, 0.1682, 0.477], ["C", "4a", 0.4355, 0.2999, 0.273], ["C", "4a", 0.4265, 0.3929, 0.2237], ["C", "4a", 0.461, 0.3502, 0.3536], ["C", "4a", 0.4728, 0.2563, 0.4215], ["H", "4a", 0.0002, 0.0059, 0.0186], ["H", "4a", 0.1237, 0.4052, 0.3683], ["H", "4a", 0.1343, 0.3287, 0.1616], ["H", "4a", 0.1196, 0.0631, 0.07], ["H", "4a", 0.1395, 0.2686, 0.698], ["H", "4a", 0.1, 0.4267, 0.7751], ["H", "4a", 0.1414, 0.1545, 0.3187], ["H", "4a", 0.1332, 0.0749, 0.5136], ["H", "4a", 0.1838, 0.2867, 0.4803], ["H", "4a", 0.1921, 0.465, 0.9977], ["H", "4a", 0.1959, 0.4863, 0.7585], ["H", "4a", 0.3263, 0.2526, 0.6838], ["H", "4a", 0.2822, 0.2173, 0.2369], ["H", "4a", 0.3588, 0.2524, 0.0033], ["H", "4a", 0.4227, 0.4343, 0.5707], ["H", "4a", 0.5032, 0.355, 0.5162], ["O", "4a", 0.0743, 0.2393, 0.0925], ["O", "4a", 0.2903, 0.3313, 0.7281], ["O", "4a", 0.3454, 0.4264, 0.8839], ["O", "4a", 0.4426, 0.4431, 0.2854], ["N", "4a", 0.3845, 0.2124, 0.3577], ["Br", "4a", 0.3653, 0.0228, 0.8657]], "relaxed_in": "r²SCAN+rVV10", "starting_structure": "a measured one from the Crystallography Open Database"}, "values": {"r²SCAN_gap_without_the_coupling_eV": 3.17, "r²SCAN_gap_with_the_coupling_eV": 3.17, "valence_top_at": "near k = (0.5, 1, −0.29)", "conduction_bottom_at": "near k = (0.08, 0.63, −0.34)", "valence_spin_splitting_meV": 6, "conduction_spin_splitting_meV": 0}, "ground_state": {"method": "r²SCAN+rVV10", "program": "dft", "energy_above_hull_meV_per_atom": 267, "magnetic_order": "none"}, "notes_on_the_results": {"notes": ["Without the coupling, neither edge is a threefold level that lies clear of the other bands, so no split-off energy is given.", "Spins at the valence edge: the band's two branches lie 5.6 meV apart. The edge is a valley away from the k-points at which time reversal makes them meet, so it has no linear coefficient.", "Spins at the conduction edge: the band's two branches lie within 1 meV of each other. The edge is a valley away from the k-points at which time reversal makes them meet, so it has no linear coefficient.", "The remaining notes are on the crystal's structure and ground state.", "Its volume ends 7% smaller than in the measured structure from which it began. The calculation leaves out thermal and zero-point expansion."]}, "run_times": {"this_property": ["r²SCAN single point, 2 runs (76 atoms): 22 s (15 k-points) and 39 s (48 k-points) on 16 vCPUs (Intel Xeon).", "r²SCAN single point with band energies, 2 runs (76 atoms, 15 k-points): 27 s (bands at 58 k-points) and 1.8 min (bands at 47 k-points) on 16 vCPUs.", "r²SCAN+SOC single point with band energies (76 atoms, 15 k-points, with a search for the band edges over many further k-points): 3.6 min on 16 vCPUs (Intel Xeon).", "Together these used 1.8 vCPU-hours."]}}